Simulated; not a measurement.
{"formula": "Sc2Ni3PtGa2", "space_group": "P3m1", "property": "electric field gradients and quadrupole couplings", "method": {"name": "r²SCAN", "program": "our DFT code", "known_error": "These runs use's own PAW data, which differ from the ground state's."}, "notes": ["The gradients are for atoms at rest. Vzz is the tensor's principal value of largest size. A coupling is the size of eQVzz/h, for the isotope's tabulated quadrupole moment Q (Stone, IAEA, INDC(NDS)-0833, 2021). A site's number counts its element's sites in the structure's order.", "Spin–orbit coupling is left out, which can move the gradients at and beside Pt. In our tests it moved some heavy elements' by next to nothing, and Bi's in Bi₂Se₃ by over half.", "We haven't compared a gradient at Pt with measurement, so the known error doesn't cover it."], "values": {"sites": {"Sc1": {"Vzz_1e21_V_per_m2": -1.33, "asymmetry": 0.0, "isotope": "45Sc", "quadrupole_coupling_size_MHz": 7.1, "highest_NQR_line_MHz": 1.52}, "Sc2": {"Vzz_1e21_V_per_m2": -2.95, "asymmetry": 0.0, "isotope": "45Sc", "quadrupole_coupling_size_MHz": 15.7, "highest_NQR_line_MHz": 3.36}, "Ni1": {"Vzz_1e21_V_per_m2": -2.98, "asymmetry": 0.0, "isotope": "61Ni", "quadrupole_coupling_size_MHz": 11.7, "highest_NQR_line_MHz": 5.84}, "Ni2": {"Vzz_1e21_V_per_m2": -4.97, "asymmetry": 0.0, "isotope": "61Ni", "quadrupole_coupling_size_MHz": 19.5, "highest_NQR_line_MHz": 9.74}, "Ni3": {"Vzz_1e21_V_per_m2": -3.22, "asymmetry": 0.0, "isotope": "61Ni", "quadrupole_coupling_size_MHz": 12.6, "highest_NQR_line_MHz": 6.3}, "Pt": {"Vzz_1e21_V_per_m2": -15.0, "asymmetry": 0.0, "Vzz_axis": "along c (towards a neighbouring Ni)"}, "Ga1": {"Vzz_1e21_V_per_m2": 11.9, "asymmetry": 0.0, "isotope": "69Ga", "quadrupole_coupling_size_MHz": 49.1, "highest_NQR_line_MHz": 24.5}, "Ga2": {"Vzz_1e21_V_per_m2": 8.62, "asymmetry": 0.0, "isotope": "69Ga", "quadrupole_coupling_size_MHz": 35.6, "highest_NQR_line_MHz": 17.8}}}, "structure": {"cell": {"a": 4.108, "c": 8.203}, "sites": [["Sc", "1a", 0, 0, 0], ["Sc", "1b", "1/3", "2/3", 0.4848], ["Ni", "1a", 0, 0, 0.3223], ["Ni", "1a", 0, 0, 0.6497], ["Ni", "1b", "1/3", "2/3", 0.1675], ["Pt", "1b", "1/3", "2/3", 0.8329], ["Ga", "1c", "2/3", "1/3", 0.2466], ["Ga", "1c", "2/3", "1/3", 0.7223]], "relaxed_in": "r²SCAN", "starting_structure": "a calculated one from the Open Quantum Materials Database"}, "ground_state": {"method": "r²SCAN", "program": "our DFT code", "energy_above_hull_meV_per_atom": 47, "magnetic_order": "none"}, "notes_on_the_results": {"notes": ["By Löwdin's projections in our DFT code, Pt's d orbitals hold 9.03 electrons, and dxy + dx²−y² − (dxz + dyz)/2 − dz² is −0.05, with z along the axis of Vzz. These counts move charge from anions to cations, so they compare only between sites with like neighbours, and to about 0.03 electron. A positive imbalance makes Vzz more positive, but uneven p orbitals, which aren't counted, often outweigh it.", "The gradient at Pt is what is left of large parts that cancel.", "The gradient at Ni1, Ni2 and Ni3 is less sure than the known error says. In our repeats of gradients over 0.3 × 10²¹ V/m² that passed our other checks, our DFT code's and VASP's sizes differed by over a quarter at 17 of 48 sites of Ni, against 4% of the sites of most other elements.", "At Sc1, Sc2, Ni1, Ni2, Ni3, Ga1 and Ga2, a coarser mesh of k-points may change the gradient by up to a quarter, or by 0.04 × 10²¹ V/m² where it is small."]}, "run_times": {"this_property": ["Our DFT code, r²SCAN single point with electric field gradients (8 atoms, 4,000 k-points): 6.2 min on 4 vCPUs (Intel Xeon).", "Our DFT code, r²SCAN single point with electric field gradients on a coarser k-mesh as a check (8 atoms, 1,944 k-points): 88 s on 4 vCPUs (Intel Xeon).", "Our DFT code, r²SCAN single point (8 atoms, 882 k-points): 58 s on 4 vCPUs (AMD EPYC).", "Together these used 35 vCPU-minutes."]}}